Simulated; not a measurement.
{"formula": "SrAu2Te2", "space_group": "P-3m1", "property": "plasma frequency and Fermi velocity", "method": {"name": "r²SCAN+rVV10", "program": "The DFT code and BoltzTraP2 26.3.1", "known_error": "In our tests on 28 metals, its plasma frequencies missed the measured ones by 13% in the median and were mostly too high, most of all in the magnets Fe and FeSn, at 1.7 and 2.6 times the measured."}, "caution": "Some of these results are doubtful; see the notes after them.", "values": {"plasma_frequency_eV": null, "rms_fermi_velocity_1e5_m_per_s": null, "resistivity_times_mean_free_path_1e-16_ohm_m2": null}, "structure": {"cell": {"a": 4.667, "c": 7.799}, "sites": [["Sr", "1a", 0, 0, 0], ["Au", "2d", "1/3", "2/3", 0.2569], ["Te", "2d", "1/3", "2/3", 0.7161]], "relaxed_in": "r²SCAN+rVV10", "starting_structure": "a calculated one from the Alexandria database"}, "ground_state": {"method": "r²SCAN+rVV10", "program": "dft", "energy_above_hull_meV_per_atom": 121, "magnetic_order": "none"}, "notes_on_the_results": {"notes": ["The sums over the Fermi surface are at 300 K, without spin–orbit coupling. The plasma frequency is Drude's, unscreened. All electrons are taken to have one mean free path λ, which isn't calculated. Correlations that make electrons heavier are left out. The figures below failed a check, so they are only a guide, and aren't given as values.", "The plasma frequency is 1.09 eV in the ab plane and 0.26 along c, with a root mean square of 0.90. The root-mean-square velocity is 5.42 × 10⁵ m/s. On their own k-mesh, these sums have 0.031 states per eV and atom at the Fermi level.", "The resistivity times λ is 269 × 10⁻¹⁶ Ω m² in the ab plane and 2300 along c, with a harmonic mean of 381. A product of over 999 isn't given as a value, since it is only rough, and the k-mesh's noise can make it far too low.", "These figures aren't settled: between the two densest k-meshes that were used, the lowest, the middle and the highest plasma frequency differ by 0.05, 0.09 and 0.09 eV, and their root mean square by 7%.", "These figures fail our check of the slopes at some points, where the interpolated ones are about 9% too shallow."]}, "run_times": {"this_property": ["r²SCAN+rVV10 single point with band energies (5 atoms, 375 k-points, bands at 72 k-points): 14 s on 4 vCPUs (AMD EPYC).", "r²SCAN+rVV10 single point with band energies, 15 runs (5 atoms, 375 k-points): from 5 s (bands at 320 k-points) to 26 s (bands at 1,537 k-points) on 16 vCPUs (AMD EPYC), summing to 4.1 min.", "BoltzTraP2, band interpolation and Boltzmann transport, 5 runs (5 atoms, 6 bands): from 5 s (72 irreducible k-points) to 97 s (3,074 irreducible k-points) on 4 vCPUs (AMD EPYC), summing to 2.1 min.", "BoltzTraP2, band interpolation and Boltzmann transport (5 atoms, 6 bands, 9,736 irreducible k-points): 5.8 min on 32 vCPUs (Intel Xeon).", "Together these used 4.3 vCPU-hours."]}}